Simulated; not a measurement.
{"step": "SiH2Br* → SiH2* + Br*", "face": "NbSi₂(10-12)", "about": "Part of a network of reactions for the thermal atomic layer deposition of NbSi2 on itself. The slab was cut from the crystal at rev-vdW-DF2's lattice (a = 4.810, c = 6.607 Å), and is 7.6 Å thick, with its lowest 52% of atoms held and Si outermost. In rev-vdW-DF2 it had the lowest surface energy, by only 1 to 3%, of 24 endings of 6 low-index faces that aren't polar, each in its smallest cell, at chemical potentials midway between those of the film's equilibria with its two neighbouring solids. In rev-vdW-DF2's tests of this slab with Cl, CO and an adatom, a finer k-mesh than the energies' moved an energy of adsorption by up to 0.006 eV (0.5%), a wider cell (where the site was the same) by 0.01 eV (1.0%), and more held layers by 0.03 eV (2.5%), where the percentages are of those energies' mean size.", "method": "Plane-wave PAW DFT in our DFT code. rev-vdW-DF2 made the structures and vibrations, from starts that learned potentials proposed, and r²SCAN+rVV10, optB88-vdW and RPBE are single points on those structures. optB88-vdW is close kin to rev-vdW-DF2, so their agreement shows little, and RPBE has no dispersion, so it binds large fragments too weakly. A star marks what is adsorbed. Each fragment is alone in its cell on a clean face, where a film that grows is crowded and rough. Energies are electronic, with no zero-point energy unless they say so. The slab is Nb27Si60, with its lowest 45 atoms held, in a cell of 1.53 nm² by 22.5 Å, with a dipole correction. Its k-mesh is 2×2 shifted for structures and 3×3 shifted for energies, which are extrapolated from a Gaussian smearing of 0.2 eV. Each energy had a search for lower electronic states. rev-vdW-DF2's also tested for a magnet, and the other methods have spin only where it found one. Wavenumbers are with the slab held still, so by the reduced mass the stretch of a bond to one of its atoms is too low, by up to about half where that atom is much the lighter. Reactants and products are each at their lowest found, and apart, from runs that aren't among those timed here. Atoms count as bonded within 1.22 times the sum of their covalent radii plus 0.1 Å, and hollows of different stacking aren't told apart.", "search": "The learned potential PET-MAD began 18 scans and 40 guesses with the bonds half made, and refined the lowest, which it also tried at 24 other places. Another learned potential climbed from 32 copies of the lowest tops. DFT tried 3 of the lowest paths, and a lower one may exist. Moves between sites and conformers are taken to be faster than the step. One calculator jumped between all these structures, which is the likely cause of any warning on its trajectory's energy.", "known_errors": ["Against 15 barriers of small molecules on Ru, Rh, Ir and NiAl, derived from measurements (three are those of functionals that match molecular beams, one of them RPBE), the mean absolute error was 0.41 eV (46% of the mean size) in rev-vdW-DF2, 0.50 (55%) in r²SCAN+rVV10, 0.35 (39%) in optB88-vdW and 0.16 (18%) in RPBE. On average rev-vdW-DF2 put the 7 from the gas 0.56 eV (77%) too low, the 5 splittings on the surface 0.29 eV (31%) too low and the 3 recombinations 0.28 eV (22%) too high. In rev-vdW-DF2, 29 differences between them of over 0.2 eV (0.87 on average) were 58% off, and 86% had the right sign. So rev-vdW-DF2 missed our pass mark (0.2 eV and 25%, with differences under 50% off and 85% right in sign). RPBE met it. Trends between faces are barely tested. No measured case had a halogen, a precursor or a large ligand, or was on Mo or a silicide.", "A random 162 steps were searched again on PET-MAD alone, about three times as hard and from another seed. In rev-vdW-DF2 its top was over 0.1 eV lower (about 14% of a typical barrier) in 24, and that much higher in 11. Only 10 of the lower ones were converged saddles that lead to the products, and those were at most 0.5 eV lower.", "As a test of the program alone, VASP made r²SCAN+rVV10 single points on the same structures for 1099 steps of smaller fragments without spin. Its barriers differed from our DFT code's by a mean 0.004 eV (0.6% of their mean size), and by at most 0.03."], "outcome": "On the lowest proposed path DFT found no saddle, and its start relaxed straight to the products. The top is no stationary point: DFT relaxed it with its reacting coordinates held where PET-MAD's path was highest, and with springs on any other bond within the adsorbate that was about to part.", "top_above_the_reactants_eV": {"rev-vdW-DF2": 0.17, "r²SCAN+rVV10": 0.26, "optB88-vdW": 0.1, "RPBE": 0.24, "range": "0.16 eV, 83% of their mean size (0.16 eV without RPBE)"}, "reaction_energy_eV": {"rev-vdW-DF2": -0.6, "r²SCAN+rVV10": -0.63, "optB88-vdW": -0.6, "RPBE": -0.55, "range": "0.08 eV, 13% of their mean size (0.03 eV without RPBE)", "signs": "agree"}, "rates": {"about": "By transition-state theory, at kT/h over the highest in free energy of the top and the two sides, with no tunnelling, diffusion or count of equivalent paths. Where two fragments meet, a constant is per site, and is to be multiplied by both coverages. The adsorbate's atoms vibrate harmonically on a rigid slab, with imaginary modes and those under 50 cm⁻¹ raised to that, which understates the entropy of what is loosely bound.", "°C": [200, 300, 400], "forward": {"rev-vdW-DF2_zero_point_change_to_the_top_eV": 0.02, "rev-vdW-DF2_prefactor_over_the_top_at_300_°C_per_s": "3.1e+12", "log10_rate_constant_per_s": {"rev-vdW-DF2": [10.5, 10.8, 11.1], "r²SCAN+rVV10": [9.4, 10.0, 10.4], "optB88-vdW": [11.2, 11.4, 11.6], "RPBE": [9.6, 10.2, 10.5], "range": [1.8, 1.4, 1.2], "range_without_RPBE": [1.8, 1.4, 1.2]}}, "backward": {"rev-vdW-DF2_zero_point_change_to_the_top_eV": 0.02, "rev-vdW-DF2_prefactor_over_the_top_at_300_°C_per_s": "3.1e+12", "log10_rate_constant_per_s": {"rev-vdW-DF2": [4.2, 5.6, 6.6], "r²SCAN+rVV10": [2.8, 4.5, 5.6], "optB88-vdW": [4.8, 6.2, 7.1], "RPBE": [3.9, 5.4, 6.4], "range": [2.0, 1.7, 1.5], "range_without_RPBE": [2.0, 1.7, 1.5]}}}, "in_rev-vdW-DF2": {"apart": {"SiH2Br*": "Si to 2 Nb and 2 Si; H to 1 Nb (×2)", "Br*": "Br to 1 Nb and 1 Si", "SiH2*": "Si to 2 Nb and 2 Si; H to 1 Nb"}, "along_the_path": {"top": {"eV_against_the_top_on_the_structures_mesh": 0.0, "parting_Si1–Br4_Å": 2.39, "bonded": "Si to 2 Nb and 1 Si; H to 1 Nb"}, "after": {"eV_against_the_top_on_the_structures_mesh": -0.33, "parting_Si1–Br4_Å": 3.87, "bonded": "Si to 2 Nb and 1 Si; H to 1 Nb; Br to 1 Si"}}, "at_the_top": {"bonds_to_the_slab_Å": {"Si1–Si(s)": [2.66], "Si1–Nb(s)": [2.68, 2.73], "H3–Nb(s)": [1.95]}, "own_bonds_Å": {"Si1–H2": 1.5, "Si1–H3": 1.62, "Si1–Br4": 2.39}, "bader_charge_e": -0.48, "bader_charges_e": {"Si1": 1.34, "H2": -0.61, "H3": -0.61, "Br4": -0.6}, "work_function_eV": {"clean": 4.98, "with_it": 5.07}, "d_band_centre_of_the_bonded_atoms_when_clean_eV": 0.6, "largest_move_of_a_slab_atom_Å": 0.16, "wavenumbers_cm-1": "8 59 95 182 207 306 453 597 732 1304 1474 2099", "structure_Å": "Si1 0.00 0.00 0.82; H2 -0.64 -0.68 1.99; H3 1.33 -0.92 0.80; Br4 0.99 1.73 2.14; Nb(s) -1.34 0.20 -1.49; Nb(s) 1.67 -0.96 -1.13; Si(s) -0.81 -2.21 -0.42"}}, "run_times": ["a search for a fragment's poses with the learned potential PET-MAD (91 atoms): 216 s on 16 vCPUs (AMD EPYC).", "a search for a step's saddles with the learned potential PET-MAD (91 atoms): 829 s on 16 vCPUs (AMD EPYC).", "rev-vdW-DF2 search for a saddle and its ends in our DFT code, with the learned potential PET-MAD choosing the steps (91 atoms): 923 s on 16 vCPUs (AMD EPYC).", "rev-vdW-DF2 relaxation of a slab in our DFT code (87 atoms): 33 s on 16 vCPUs (AMD EPYC).", "rev-vdW-DF2 single point on a slab in our DFT code, with a search for lower electronic states, 3 runs (87 to 91 atoms): 16 to 245 s each on 16 vCPUs (AMD EPYC).", "r²SCAN+rVV10 single point on a slab in our DFT code, with a search for lower electronic states, 2 runs (87 to 91 atoms): 126 to 252 s each on 16 vCPUs (AMD EPYC, Intel Xeon).", "optB88-vdW single point on a slab in our DFT code, with a search for lower electronic states, 2 runs (87 to 91 atoms): 36 to 50 s each on 16 vCPUs (AMD EPYC).", "RPBE single point on a slab in our DFT code, with a search for lower electronic states, 2 runs (87 to 91 atoms): 31 to 56 s each on 16 vCPUs (AMD EPYC).", "searches for saddles and their ends with a learned potential, and not DFT (91 atoms): 18 s on one shared H100.", "rev-vdW-DF2 force constants of an adsorbate by finite differences in our DFT code (91 atoms): 767 s on 16 vCPUs (Intel Xeon)."]}